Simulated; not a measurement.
{"formula": "ScTaCo4", "space_group": "F-43m", "property": "magnetic moments under pressure", "method": {"name": "r²SCAN, from cells of slightly less and more volume with the shape and atoms relaxed, at 0 K", "program": "dft", "known_error": "In our tests of r²SCAN on three strongly magnetic metals, the net moment's fall with pressure was within 12% of the measured one in two of them, but three times too small in YFe₂, and in 29 crystals whose d ln m/d ln V was 1 or more, another meta-GGA found no magnetic order in half, and typically differed by a factor of two in the rest."}, "notes": ["The values leave out spin–orbit coupling.", "The remaining notes are on the crystal's structure and ground state.", "r²SCAN puts the magnetic metals Cr, Fe and Co too low in energy beside many of their compounds, so one that has been made can seem unstable, most of all where that element is among its competing phases.", "r²SCAN can give a metal moments that are too large, or that the real one lacks, and can choose the wrong order."], "values": {"log_moment_slope_with_log_volume": 1.63, "hydrostatic_bulk_modulus_GPa": 186}, "structure": {"cell": {"a": 6.801}, "sites": [["Sc", "4a", 0, 0, 0], ["Ta", "4c", 0.25, 0.25, 0.25], ["Co", "16e", 0.625, 0.625, 0.625]], "relaxed_in": "r²SCAN", "starting_structure": "a calculated one from the Alexandria database"}, "ground_state": {"method": "r²SCAN", "program": "dft", "energy_above_hull_meV_per_atom": 70, "magnetic_order": "ferromagnetic"}, "notes_on_the_results": {"notes": ["With 2% less and more volume (steps of 0.02 in ln V), and the shape and atoms relaxed, in the same magnetic order, the pressure changes by +3.88 and −3.56 GPa, which is a bulk modulus of 186 GPa.", "The integral of the spin density's size, which is 1.15 μB per atom, changes by −3.28% when squeezed and by +3.23% when stretched, so d ln m/d ln V is 1.63. The net moment changes by −0.063 and +0.058 μB per formula unit."]}, "run_times": {"this_property": ["r²SCAN relaxation in a fixed cell, 3 runs (6 atoms, 10×10×10 k-mesh, spin-polarised): from 9 s (1 step) to 18 s (3 steps) on 16 vCPUs (Intel Xeon), summing to 40 s."]}}